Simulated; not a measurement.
{"formula": "Ba8RhPd5", "space_group": "I-4", "property": "vacancy", "of": {"defect": "Rh vacancy", "charge": 0}, "method": {"name": "r²SCAN supercell, relaxed in a fixed cell", "program": "dft", "known_error": "In 25 pure metals the vacancy's energy was 0.3 eV from the measured one on average and up to 1.1 eV off; no alloy or metallic compound was checked, and of magnetic compounds only two oxides, whose O vacancies were 0.3 and 0.9 eV too high."}, "notes": ["It is in a supercell of 56 atoms that repeats every 13.7 Å.", "In the compound the chemical potential of Rh is at most its element's, and wherever it is lower, the vacancy costs less by as much."], "structure": {"cell": {"a": 9.717, "c": 9.823}, "sites": [["Ba", "8g", 0.0588, 0.3047, 0.9391], ["Ba", "8g", 0.0637, 0.1855, 0.3097], ["Rh", "2a", 0, 0, 0], ["Pd", "2c", 0, 0.5, 0.25], ["Pd", "8g", 0.1222, 0.2473, 0.624]], "relaxed_in": "r²SCAN", "starting_structure": "a calculated one from the Alexandria database"}, "values": {"formation_energy_with_its_atom_put_in_its_element_eV": 0.11, "the_same_with_no_atom_moved_eV": 0.49, "element_as": "fcc Rh (space group Fm-3m)", "change_of_net_moment_muB": 0.0}, "ground_state": {"method": "r²SCAN", "program": "dft", "energy_above_hull_meV_per_atom": 33, "magnetic_order": "none"}, "notes_on_the_results": {"notes": ["Relaxing moves the nearest atoms: 8 Ba by 0.16 Å outwards on average.", "A learned potential (PET-OMat) gave DFT its first guess, and found no other low minimum by pushing the atoms around this vacancy."]}, "run_times": {"this_property": ["The learned potential PET-OMat, relaxations of a supercell with a vacancy (55 atoms, 1 defect position): 36 s on 16 vCPUs (AMD EPYC).", "r²SCAN relaxation in a fixed cell, 2 runs (2×2×2 k-mesh, 4 steps): 26 s (55 atoms) and 27 s (56 atoms) on 16 vCPUs (AMD EPYC).", "r²SCAN single point, 5 runs: from 17 s (55 atoms, 2×2×2 k-mesh) to 95 s (55 atoms, 75 k-points) on 16 vCPUs (AMD EPYC), summing to 4.0 min.", "r²SCAN single point (14 atoms, 32 k-points): 10 s on 4 vCPUs (AMD EPYC).", "Together these used 88 vCPU-minutes.", "Its runs, timed or not, include those on the perfect crystal, but not any shared ones behind its element's energy."]}}